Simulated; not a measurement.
{"title": "HF breaking the Ge–Ge chain bond of (*Ge)(*GeH)Ge(OH)₂, on Ge(110), with one H on each top Ge atom (after 1 H₂O)", "sort": "cleavage of a chain bond", "process": "chemical etching, by neutral molecules or atoms in a vacuum, with no ions, light or solvent", "equation": "(*Ge)(*GeH)Ge(OH)₂ + HF(g) → (*Ge)GeF(OH)₂ + *GeH₂", "notation": "A star marks an atom that is bound to the rest of the solid, a dot a dangling bond, and (g) one molecule or atom in the gas.", "surface": "Ge(110), with one H on each top Ge atom. On the reacting Ge atom, OH took the place of H. The surface had already been through (*Ge)(*GeH)₂Ge(OH) + H₂O(g) → (*Ge)(*GeH)Ge(OH)₂ + *GeH₂. Each earlier step gave the lowest such product that a search found, whatever its barrier.", "molecules": ["HF, hydrogen fluoride"], "series": [{"series": "A molecule breaks one of a surface atom's bonds (the proton's relay: none; the surface: Ge(110), with one H on each top Ge atom; the site: 1; the bond: to *GeH (a chain bond); the atom's end groups: (OH)₂; the atom's bonds to the solid: 2; the earlier steps: 1 × H₂O)", "what_changes": "the etchant", "here": "HF"}, {"series": "A molecule breaks one of a surface atom's bonds (the etchant: HF; the proton's relay: none; the surface: Ge(110), with one H on each top Ge atom; the site: 1; the atom's end groups: (OH)₂; the atom's bonds to the solid: 2; the earlier steps: 1 × H₂O; the kind of bond: one to the solid)", "what_changes": "the bond", "here": "to *GeH (a chain bond)"}, {"series": "A molecule breaks one of a surface atom's bonds (the etchant: HF; the proton's relay: none; the atom's end groups: (OH)₂; the atom's bonds to the solid: 2; the earlier steps: 1 × H₂O; the kind of bond: one to the solid)", "what_changes": "the surface and its site, and where an atom has unlike bonds the one that breaks", "here": "Ge(110), with one H on each top Ge atom; site 1; (*Ge)(*GeH)Ge(OH)₂; bond to *GeH (a chain bond)"}, {"series": "A molecule breaks one of a surface atom's bonds (the etchant: HF; the proton's relay: none; the surface: Ge(110), with one H on each top Ge atom; the site: 1; the atom's end groups at first: (OH); the kind of bond: one to the solid; the earlier steps' gas: H₂O)", "what_changes": "the number of earlier steps on that atom, and where an atom has unlike bonds the one that breaks", "here": "1, (*Ge)(*GeH)Ge(OH)₂, bond to *GeH (a chain bond)"}], "method": {"slab": "The slab was cut from the bulk crystal, with 5 atomic layers and an H-capped back. The lowest layer and its H are held. For this record DFT relaxed all but the 24 held atoms of the slab's 88 (Ge₆₀H₂₆O₂), in a periodic cell of 12.00 by 11.31 Å at 90° (1.36 nm²) that is 27.5 Å high. The cell's sides and the held atoms' places were set beforehand, with our DFT code, another plane-wave PAW code.", "dft": "Plane-wave PAW DFT in VASP 6.6.1, with a cutoff of 500 eV, a 2×2 mesh of k-points shifted from Γ by 0.5 and 0.5 of a step, Gaussian smearing of 0.01 eV and a dipole correction. Each gas is one molecule in a box, at the same cutoff. The PAW datasets are VASP's F_GW_new, Ge_GW, Ge_d, H_GW and O_GW_new, whose projectors are applied in real space on slabs. Of an element's two, the one with the d shell as valence is for its atoms in the bonds that the search named, those that leave, those bound to N, O or F before the step, and a gas's. Structures were converged on r²SCAN+rVV10's own forces, to 0.045 eV/Å unless a doubt says otherwise, by our optimiser, in which a learned potential only chooses the next point. Each energy is then a single point from a fresh start, with its total moment held at a whole number. Where a closed shell on a slab had orbitals that polarise easily, or a narrow gap, a start with opposed moments was tried too, and a triplet if that won, if the gap was narrow or, in r²SCAN+rVV10, if one atom had filled and empty levels close together. A molecule with a small gap was tried at other total moments. Other methods began from r²SCAN+rVV10's moments, and on a slab kept an open shell's total. The lowest state is given, and that search can miss a lower one. The values in HSE06-D3(BJ), rev-vdW-DF2 and RPBE are such single points on r²SCAN+rVV10's structures, and not those methods' own minima or saddles. RPBE has no dispersion term, so can put a state that dispersion binds, as it does a large adsorbed molecule, far too high. Short launches in RPBE start each run, seed its spins, and print the charges of r²SCAN+rVV10's orbitals, which they then hold still. Their energies and forces, of which VASP can warn, aren't used. HSE06's exact exchange is on VASP's coarser grid (PRECFOCK = Fast), which by an estimate puts about 1% of such cases off by 0.02 to 0.05 eV, or over 10% of a small value.", "search": "Paths were searched with the potential PET-MAD (PET-MAD-S 1.6, learned from r²SCAN without spin), with D3(BJ) added. From 1 choice of reacting atoms it relaxed 102 poses with the bonds half made, tried to climb from 8 of them to saddles, and drove the bonds from 10 other starts, and found 8 paths, repeats included. 2 of the lowest paths were then tried in DFT. The record gives one that runs downhill from the gas if there is one, and otherwise the lowest, preferring those without side reactions. Each saddle has a negative curvature in DFT, and was followed down on both sides. A lower path, or another reaction altogether, may exist. Any barrier between the gas and the path's start wasn't searched for in DFT. Beside those counts, a second search from 24 new starts, with another learned potential, offered DFT one further path. The lowest product was also sought by a second search, from new starts.", "clusters": "A value “on a cluster” is the slab's in HSE06-D3(BJ), plus the named method's less HSE06-D3(BJ)'s on H13FGe5O2, which is cut from each structure around the reacting atoms, with H on its 8 cut bonds. A gas is its own cluster. Those runs are PySCF's, all-electron and scalar-relativistic (X2C), with density fitting and no counterpoise correction. The functionals are in x2c-TZVPPall with added diffuse functions, and the VV10 and rVV10 terms are evaluated on densities that were converged without them. Whatever the cluster leaves out, such as most of a molecule's binding by dispersion, stays the hybrid's. As a test of the cut, the change from r²SCAN+rVV10 to HSE06-D3(BJ) in the barrier differs by 0.02 eV between cluster and slab, or 1% of that value. In six steps of deposition, ωB97M-V's values on a cluster lay a mean 0.07 eV (6%) from its values on the whole slab in our DFT code, mostly binding more, and 0.19 eV (25%) for one adsorption.", "zero_point_terms": "They are harmonic, from the vibrations of 13 atoms at and around the reacting bonds, with all the others held. DFT's are from central differences of 0.03 Å, which soften the turning of an X–H, so that a free H₂'s or HF's reads up to about 200i cm⁻¹. "}, "known_errors": ["Where 17 saddles from the same search were set against experiments, mostly for small molecules on silicon and metals, r²SCAN+rVV10's energy from the gas was off by 0.38 eV on average (70% of their mean size), and too low in 16. Against seven measured activation energies of eliminations from silanes, halodisilanes and germanes in the gas, r²SCAN+rVV10 with zero-point terms was off by 0.18 eV on average (8%), and missed our mark on the changes between like reactions (0.28 eV off, or about 100% of their mean size). On those molecules ωB97M-V (7%) and CCSD(T) (5%) met our marks. The highest step of one atom's removal didn't predict the measured activation energies of eight whole etches of Si and SiO₂, and missed our mark. Three of those, all by halogens or their atoms, had a stage for which no path to a stable product was found, and the other five were off by 0.8 eV on average (about 80%). These checks, and any counts of repeated searches, are from calculations in our DFT code, another code. The quickest 26 of 28 steps that were searched afresh in both codes had the same sort of outcome, though in one a search found only a part of the path. Their r²SCAN+rVV10 barriers and other energies differed by a mean 0.018 eV (under 2%), and by at most 0.05 eV but for two reaction energies (0.13 and 0.28 eV), whose searches probably found different products. The other 2 weren't compared.", "In a random 44 steps with a whole barrier, a harder search from another seed moved that by a mean 0.04 eV (3%), and lowered no highest saddle by over 0.05 eV, but in two it found only a barrier 0.3 or 0.5 eV (5 or 48%) higher. Of eight with a partial or stray path, it lowered one by 1.05 eV (75% of those barriers' mean). Of 11 with no barrier, it gave a saddle in one. ", "Energies are electronic ones, extrapolated to no smearing, with no zero-point, thermal or entropy terms and no spin–orbit coupling. They hold for this slab and coverage, and the slab's size wasn't varied for this case.", "A surface that earlier steps prepared may not be in its lowest form. ", "An earlier step can leave the site far uphill, by up to 4 eV on diamond and SiC and about 1 eV on H-ended (110) faces of Si and Ge. The next step can relieve that strain, which may then be half or more of its reaction energy."], "doubts": ["Some of these results are doubtful; see the notes after them."], "reacting_bonds": {"mechanism_searched": "The reacting Ge atom gains F, and the Ge atom from which it parts gains H.", "site_and_mechanism": "directly", "bonds_to_form": ["Ge49–F89", "Ge55–H90"], "bonds_to_break": ["F89–H90", "Ge49–Ge55"]}, "outcome": "One saddle was found on the path.", "values": [{"quantity": "barrier", "definition": "The energy of the saddle less that of the adsorbed complex. The path itself starts 0.42 eV above the latter, and no barrier between those two was calculated.", "eV": {"r²SCAN+rVV10": 1.73, "HSE06-D3(BJ)": 1.94, "rev-vdW-DF2": 1.67, "RPBE": 1.82, "ωB97M-V on a cluster": 1.95}, "agreement": "The slab's 3 methods with dispersion span 0.27 eV, or 16% of r²SCAN+rVV10's value.", "zero_point_term_to_add_eV": {"r²SCAN+rVV10": -0.16}}, {"quantity": "saddle's energy from the gas", "definition": "The energy of the saddle less that of the reactants apart. It's negative where the saddle lies below the gas's level.", "eV": {"r²SCAN+rVV10": 1.11, "HSE06-D3(BJ)": 1.36, "rev-vdW-DF2": 1.09, "RPBE": 1.52, "ωB97M-V on a cluster": 1.39}, "agreement": "The slab's 3 methods with dispersion agree on the sign, and span 0.27 eV, or 24% of r²SCAN+rVV10's value. RPBE, without dispersion, has the same sign as r²SCAN+rVV10.", "zero_point_term_to_add_eV": {"r²SCAN+rVV10": -0.08}}, {"quantity": "reverse barrier", "definition": "The energy of the saddle less that of the path's end.", "eV": {"r²SCAN+rVV10": 0.91, "HSE06-D3(BJ)": 0.97, "rev-vdW-DF2": 0.76, "RPBE": 0.73, "ωB97M-V on a cluster": 1.17}, "agreement": "The slab's 3 methods with dispersion span 0.21 eV, or 23% of r²SCAN+rVV10's value.", "zero_point_term_to_add_eV": {"r²SCAN+rVV10": -0.08}}, {"quantity": "adsorption energy", "definition": "The energy of the adsorbed complex less that of the reactants apart. It's negative where the gas binds, before it reacts. Only places near the reacting sites were searched.", "eV": {"r²SCAN+rVV10": -0.63, "HSE06-D3(BJ)": -0.58, "rev-vdW-DF2": -0.58, "RPBE": -0.3, "ωB97M-V on a cluster": -0.56}, "agreement": "The slab's 3 methods with dispersion agree on the sign, and span 0.05 eV, or 8% of r²SCAN+rVV10's value. RPBE, without dispersion, has the same sign as r²SCAN+rVV10.", "zero_point_term_to_add_eV": {"r²SCAN+rVV10": 0.08}}, {"quantity": "reaction energy", "definition": "The energy of the path's end less that of the reactants apart. It's negative where the step releases energy. The product is the minimum in which this path ends, and may not be the lowest.", "eV": {"r²SCAN+rVV10": 0.2, "HSE06-D3(BJ)": 0.39, "rev-vdW-DF2": 0.33, "RPBE": 0.78, "ωB97M-V on a cluster": 0.22}, "agreement": "The slab's 3 methods with dispersion agree on the sign, and span 0.19 eV, or 95% of r²SCAN+rVV10's value. RPBE, without dispersion, has the same sign as r²SCAN+rVV10.", "zero_point_term_to_add_eV": {"r²SCAN+rVV10": 0.01}}, {"quantity": "reaction energy to the lowest product found", "definition": "The same equation's energy, to the lowest product of a separate search over sites and conformers, which a learned potential proposed and DFT relaxed. No path to that product was calculated. This case's series take this value. Its route or site: directly. In it Ge49 is bonded to F89, O84, O86 and Ge45; Ge55 is bonded to H90, H78, Ge53 and Ge38; F89 is bonded to Ge49; H90 is bonded to Ge55.", "eV": {"r²SCAN+rVV10": -0.11, "HSE06-D3(BJ)": 0.09, "rev-vdW-DF2": 0.02, "RPBE": 0.52}, "agreement": "The slab's 3 methods with dispersion disagree on the sign, and span 0.20 eV, or 182% of r²SCAN+rVV10's value. RPBE, without dispersion, has the opposite sign to r²SCAN+rVV10."}], "rate_constants": {"about": "log₁₀ of rates in s⁻¹ over one saddle at one site, by harmonic transition-state theory. Each takes its method's energies, and r²SCAN+rVV10's quantum vibrations of the atoms that the zero-point terms cover, with those under 50 cm⁻¹ raised to that. The spread is that of the methods with dispersion. It isn't the whole error, since tunnelling, other paths, anharmonic motion and the other atoms' entropy are left out. None is given where a barrier is too low for the theory, or from a molecule that the method binds by under 3kT. They haven't been checked against measurements, and aren't rates of growth or etching.", "tables": [{"of": "From the gas over the saddle. It's for a free site and an ideal gas at 1 Torr, and holds while adsorbed molecules mostly desorb again. None is given where they would mostly fill the site.", "rates": [{"celsius": 25, "log10_per_second": {"r²SCAN+rVV10": -14.5, "HSE06-D3(BJ)": -18.7, "rev-vdW-DF2": -14.2, "RPBE": -21.4, "ωB97M-V on a cluster": -19.2}, "spread_in_decades": 5.0}, {"celsius": 250, "log10_per_second": {"r²SCAN+rVV10": -7.1, "HSE06-D3(BJ)": -9.5, "rev-vdW-DF2": -6.9, "RPBE": -11.0, "ωB97M-V on a cluster": -9.8}, "spread_in_decades": 2.9}, {"celsius": 600, "log10_per_second": {"r²SCAN+rVV10": -3.0, "HSE06-D3(BJ)": -4.5, "rev-vdW-DF2": -2.9, "RPBE": -5.4, "ωB97M-V on a cluster": -4.7}, "spread_in_decades": 1.8}]}, {"of": "From the adsorbed complex over the saddle. The molecule can desorb instead, so this doesn't rank gases by how readily they react.", "rates": [{"celsius": 25, "log10_per_second": {"r²SCAN+rVV10": -14.4, "HSE06-D3(BJ)": -17.9, "rev-vdW-DF2": -13.2, "RPBE": -15.9, "ωB97M-V on a cluster": -18.0}, "spread_in_decades": 4.8}, {"celsius": 250, "log10_per_second": {"r²SCAN+rVV10": -2.8, "HSE06-D3(BJ)": -4.8, "rev-vdW-DF2": -2.2, "RPBE": -3.7, "ωB97M-V on a cluster": -4.9}, "spread_in_decades": 2.7}, {"celsius": 600, "log10_per_second": {"r²SCAN+rVV10": 3.4, "HSE06-D3(BJ)": 2.2, "rev-vdW-DF2": 3.8, "RPBE": null, "ωB97M-V on a cluster": 2.2}, "spread_in_decades": 1.6}]}, {"of": "Backwards from the path's end over the saddle.", "rates": [{"celsius": 25, "log10_per_second": {"r²SCAN+rVV10": -1.8, "HSE06-D3(BJ)": -2.8, "rev-vdW-DF2": 0.7, "RPBE": 1.2, "ωB97M-V on a cluster": -6.2}, "spread_in_decades": 6.9}, {"celsius": 250, "log10_per_second": {"r²SCAN+rVV10": 4.3, "HSE06-D3(BJ)": 3.7, "rev-vdW-DF2": 5.7, "RPBE": 6.0, "ωB97M-V on a cluster": 1.7}, "spread_in_decades": 4.0}, {"celsius": 600, "log10_per_second": {"r²SCAN+rVV10": 7.5, "HSE06-D3(BJ)": 7.2, "rev-vdW-DF2": 8.4, "RPBE": 8.5, "ωB97M-V on a cluster": 6.0}, "spread_in_decades": 2.4}]}]}, "states": {"about": "All of these are r²SCAN+rVV10's, unless a key names another method. An atom's number is its place in the cell, and a bonded neighbour is any atom within about 1.3 times the sum of the covalent radii, which at a saddle can be a mere contact. Energies count from the surface before the step, with any arriving gas far away. An imaginary wavenumber is from DFT's curvature along a direction that the optimiser's model gave, so its size is roughly a lower limit. Stiff vibrations are the harmonic ones above 1300 cm⁻¹, of the atoms around the reacting bonds alone. A slab's gap and edges are those of the whole thin slab at its k-points, surface states and underside included, so they aren't the material's own. Those points omit Γ, so they can overstate even the slab's gap, and serve only to compare states. Where a molecule has no bound empty level, its LUMO is a state of its box. The dipole is the whole cell's, and is positive where its positive end is on top. Bader's charges are left out where their basins were doubtful, and on a slab with covalent bonds between like atoms, where their signs can mislead. Hirshfeld's are on another scale, and are usually several times smaller. ", "in_order": [{"state": "the surface before the step", "is": "a minimum", "lengths_Å": {"Ge49–Ge55": 2.46}, "stiff_vibrations_per_cm": [2011, 2045, 3745, 3754], "bonded_neighbours_Å": {"Ge49": "O86 1.80, O84 1.81, Ge55 2.46, Ge45 2.50", "Ge55": "H78 1.54, Ge53 2.44, Ge38 2.45, Ge49 2.46"}, "hirshfeld_charges_e": {"Ge49": 0.3, "Ge55": 0.06}, "gap_eV": {"r²SCAN+rVV10": 2.02, "HSE06-D3(BJ)": 2.38}, "band_edges_from_the_vacuum_eV": {"r²SCAN+rVV10": {"highest_filled": -5.01, "lowest_empty": -2.98}, "HSE06-D3(BJ)": {"highest_filled": -5.19, "lowest_empty": -2.8}}, "dipole_e_Å": -0.05}, {"state": "the arriving gas", "is": "a molecule of HF", "lengths_Å": {"F89–H90": 0.92}, "stiff_vibrations_per_cm": [4055], "bonded_neighbours_Å": {"F89": "H90 0.92", "H90": "F89 0.92"}, "hirshfeld_charges_e": {"F89": -0.22, "H90": 0.22}, "homo_lumo_gap_eV": {"r²SCAN+rVV10": 9.72, "HSE06-D3(BJ)": 10.73}}, {"state": "the adsorbed complex", "is": "a minimum off the path, the lowest that was found with the gas whole, which may lie at another site", "energy_eV": -0.63, "lengths_Å": {"F89–H90": 0.97, "H90–O84": 1.52, "F89–H88": 1.91}, "stiff_vibrations_per_cm": [1998, 2050, 3032, 3603, 3718], "bonded_neighbours_Å": {"O84": "H85 0.97, Ge49 1.85", "H88": "O86 0.97", "F89": "H90 0.97", "H90": "F89 0.97"}, "hirshfeld_charges_e": {"O84": -0.25, "H88": 0.12, "F89": -0.23, "H90": 0.12}, "gap_eV": {"r²SCAN+rVV10": 2.03, "HSE06-D3(BJ)": 2.39}, "dipole_e_Å": -0.36}, {"state": "the path's start", "is": "a minimum", "energy_eV": -0.2, "lengths_Å": {"Ge49–F89": 3.34, "Ge55–H90": 2.78, "F89–H90": 0.93, "Ge49–Ge55": 2.47}}, {"state": "the saddle", "is": "a saddle", "energy_eV": 1.11, "lengths_Å": {"Ge49–F89": 2.07, "Ge55–H90": 1.81, "F89–H90": 1.16, "Ge49–Ge55": 3.11}, "angles_deg": {"H90–F89–Ge49": 81, "Ge55–Ge49–F89": 66, "F89–H90–Ge55": 167, "Ge49–Ge55–H90": 44}, "imaginary_wavenumber_per_cm": 647, "stiff_vibrations_per_cm": [1990, 1997, 3704, 3773], "bonded_neighbours_Å": {"Ge49": "O86 1.78, O84 1.78, F89 2.07, Ge45 2.56", "Ge55": "H78 1.56, H90 1.81, Ge53 2.43, Ge38 2.43", "F89": "H90 1.16, Ge49 2.07", "H90": "F89 1.16, Ge55 1.81"}, "hirshfeld_charges_e": {"Ge49": 0.4, "Ge55": 0.01, "F89": -0.17, "H90": 0.04}, "gap_eV": {"r²SCAN+rVV10": 1.44, "HSE06-D3(BJ)": 1.82}, "dipole_e_Å": -0.16}, {"state": "the path's end", "is": "a minimum", "energy_eV": 0.2, "lengths_Å": {"Ge49–F89": 1.8, "Ge55–H90": 1.52, "F89–H90": 2.18, "Ge49–Ge55": 3.46}, "stiff_vibrations_per_cm": [2086, 2097, 2165, 3758, 3766], "bonded_neighbours_Å": {"Ge49": "O86 1.79, O84 1.79, F89 1.80, Ge45 2.54", "Ge55": "H90 1.52, H78 1.54, Ge38 2.41, Ge53 2.41", "F89": "Ge49 1.80", "H90": "Ge55 1.52"}, "hirshfeld_charges_e": {"Ge49": 0.43, "Ge55": 0.11, "F89": -0.26, "H90": -0.07}, "gap_eV": {"r²SCAN+rVV10": 1.75, "HSE06-D3(BJ)": 2.13}, "dipole_e_Å": -0.05}]}, "structures": {"about": "Positions in Å of the reacting groups and the atoms that hold them, with the vacuum along +z. The minima and saddles are r²SCAN+rVV10's. The slab is periodic in its plane, so two bonded atoms may be printed a cell apart.", "the path's start": "Ge38 4.05 4.24 13.22; Ge45 5.96 -0.11 13.23; Ge49 5.59 0.91 15.42; Ge53 1.99 1.49 15.16; Ge55 4.05 2.82 15.22; H78 4.01 3.71 16.50; O84 4.69 -0.09 16.60; O86 7.16 0.71 16.25; F89 5.73 2.56 18.32; H90 5.12 3.01 17.78", "the saddle": "Ge38 4.01 4.21 13.23; Ge45 5.94 -0.08 13.30; Ge49 5.90 0.74 15.73; Ge53 2.01 1.49 15.16; Ge55 3.86 3.06 15.37; H78 3.12 4.15 16.20; O84 4.75 -0.12 16.77; O86 7.42 0.04 16.32; F89 6.03 2.21 17.19; H90 5.21 2.69 16.52", "the path's end": "Ge38 3.96 4.29 13.14; Ge45 5.97 -0.06 13.38; Ge49 6.03 0.67 15.82; Ge53 1.98 1.46 15.21; Ge55 3.69 3.15 15.24; H78 3.31 4.18 16.32; O84 4.52 -0.05 16.44; O86 7.49 -0.25 16.23; F89 6.22 1.76 17.24; H90 5.08 2.66 15.61"}, "notes_on_the_results": {"doubts": ["The path's start lies 0.42 eV above the adsorbed complex. No path up to it was converged, so a higher saddle may lie there."]}, "run_times": ["relaxations with the learned potential PET-MAD and D3(BJ), 2 runs (85 to 88 atoms): 67 to 360 s each on 8 vCPUs (AMD EPYC).", "search for the lowest product with the learned potential PET-MAD and D3(BJ), 2 runs (88 to 90 atoms): 329 to 372 s each on 16 vCPUs (AMD EPYC).", "search for the step's paths with the learned potential PET-MAD and D3(BJ) (90 atoms): 2,391 s on 16 vCPUs (AMD EPYC).", "starts for a second search with the learned potential PET-MAD and D3(BJ) (90 atoms): 310 s on 8 vCPUs (AMD EPYC).", "searches for saddles and their ends with a learned potential, and not DFT (90 atoms): 38 s on one shared H100.", "single points on a second search's paths with the learned potential PET-MAD and D3(BJ) (90 atoms): 42 s on 4 vCPUs (AMD EPYC).", "first guesses at the step's saddles with the learned potential PET-MAD and D3(BJ) (90 atoms): 372 s on 16 vCPUs (AMD EPYC).", "relaxations with a learned potential, and not DFT (90 atoms): 52 s on one shared H100.", "checks of the proposed structures with the learned potential PET-MAD and D3(BJ) (90 atoms): 13 s on 8 vCPUs (Intel Xeon).", "single points of a molecule or a capped cluster in HSE06-D3(BJ), ωB97M-V, r²SCAN+rVV10, in a triple-zeta basis, in PySCF, 4 runs (19 to 21 atoms): 201 to 247 s each on 16 vCPUs (AMD EPYC, Intel Xeon).", "single points of a molecule or a capped cluster in HSE06-D3(BJ), ωB97M-V, r²SCAN+rVV10, in a triple-zeta basis, in PySCF (2 atoms): 10 s on 8 vCPUs (AMD EPYC)."]}